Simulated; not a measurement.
{"formula": "Ba2Cr7O14", "space_group": "R-3m", "property": "magnetic ground state among collinear orders", "method": {"name": "r²SCAN+U (U = 1 eV on Cr)", "program": "dft", "known_error": "On oxides and halides with a U in our tests, it told rightly whether a magnet has a net moment or is an antiferromagnet in 158 of 184, missed measured ordered moments by 0.3 μB on average, and gave an order to 10 of 11 that really have none. Its competing phases and elements may have used any of our builds. Put on one zero, their energies agreed within 0.13 meV per atom in nine of ten, but about one magnetic run in fifty ended in another state."}, "notes": ["The moments are spins alone, and a site's is that within a sphere whose radius is about 0.4 of its atom's shortest bond.", "A label such as Cr1 counts that element's sites, in the structure's order.", "The polarisation is averaged over about 0.1 eV."], "caution": "Some of these results are doubtful; see the notes after them.", "values": {"magnetic_order": "ferromagnetic", "kind_of_order_is_decided_in_this_method": false, "net_moment_μB_per_formula_unit": 18.0, "magnetisation_T": 0.79, "site_moments_μB": {"Cr1": 1.59, "Cr2": 2.47, "Cr3": 2.28, "O2": -0.03}, "spin_polarisation_at_fermi_level_percent": 100, "whole_band_gap_of_the_insulating_spin_eV": 3.4, "list_of_orders": [{"order": "parallel spins", "energy_meV_per_magnetic_atom": 0}, {"order": "spins opposed in none of the Cr3–Cr3 pairs at 2.89 Å, none of the Cr1–Cr3 pairs at 3.33 Å, all of the Cr1–Cr1 pairs at 3.42 Å and none of the Cr1–Cr2 pairs at 3.45 Å", "energy_meV_per_magnetic_atom": 0.4}, {"order": "spins opposed in none of the Cr3–Cr3 pairs at 2.89 Å, half of the Cr1–Cr3 pairs at 3.33 Å, all of the Cr1–Cr1 pairs at 3.42 Å and none of the Cr1–Cr2 pairs at 3.45 Å", "energy_meV_per_magnetic_atom": 10.7}]}, "structure": {"cell": {"a": 5.783, "c": 27.567}, "sites": [["Ba", "6c", 0, 0, 0.29], ["Cr", "6c", 0, 0, 0.062], ["Cr", "6c", 0, 0, 0.4273], ["Cr", "9d", 0.5, 0, 0.5], ["O", "6c", 0, 0, 0.1291], ["O", "18h", 0.1599, 0.8401, 0.2052], ["O", "18h", 0.1627, 0.8373, 0.6184]], "relaxed_in": "r²SCAN+U (U = 1 eV on Cr)", "starting_structure": "a calculated one from the Materials Project"}, "ground_state": {"method": "r²SCAN+U", "program": "dft", "energy_above_hull_meV_per_atom": 33}, "notes_on_the_results": {"notes": ["By their coarse meshes of k-points, the list's energies can be several meV off.", "The magnetic order is undecided, since the lowest states are too close to rank with confidence. One of them has opposed spins and no net moment, and the values are for another.", "This is the lowest state found from 33 collinear starts. The list's distances and energies, per Cr, are from rougher runs with fewer k-points, on the structure relaxed from parallel spins. With the full k-points, and relaxed only where that promised a gain, the best other state lies 0.4 meV per Cr higher. The list leaves out further states, from +15.0 up.", "The electrons with a U may settle in several states, and this is the lowest that a search found in this cell.", "The ground state's Fermi level lies about 0.3 eV below a gap of about 1.1 eV, with 1 hole between them for every 23 atoms. It is a half-metal, with its gap in the minority spin.", "The crystal comes out as a metal with its U, which suits insulators: a U favours moments, and an order of charges or orbitals that would open a gap can be missed."]}}